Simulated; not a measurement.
{"formula": "FePt3Zn", "space_group": "C2/c", "property": "plasma frequency and Fermi velocity", "method": {"name": "r²SCAN", "program": "The DFT code and BoltzTraP2 26.3.1", "known_error": "In our tests on 28 metals, its plasma frequencies missed the measured ones by 13% in the median and were mostly too high, most of all in the magnets Fe and FeSn, at 1.7 and 2.6 times the measured."}, "notes": ["The sums over the Fermi surface are at 300 K, without spin–orbit coupling. The plasma frequency is Drude's, unscreened. All electrons are taken to have one mean free path λ, which isn't calculated. Correlations that make electrons heavier are left out.", "These are the figures of the magnetic order that is given, and can change much with that order.", "The remaining notes are on the crystal's structure and ground state.", "r²SCAN puts the magnetic metals Cr, Fe and Co too low in energy beside many of their compounds, so one that has been made can seem unstable, most of all where that element is among its competing phases.", "r²SCAN can give a metal moments that are too large, or that the real one lacks, and can choose the wrong order."], "caution": "Some of these results are doubtful; see the notes after them.", "values": {"plasma_frequency_eV": 4.88, "rms_fermi_velocity_1e5_m_per_s": 5.32, "resistivity_times_mean_free_path_1e-16_ohm_m2": 13.0, "lowest_plasma_frequency_eV": 4.19, "highest_plasma_frequency_eV": 5.31, "resistivity_times_mean_free_path_along_best_axis_1e-16_ohm_m2": 10.6, "resistivity_times_mean_free_path_along_worst_axis_1e-16_ohm_m2": 17.4, "spin_polarisation_of_current_percent": 53}, "structure": {"cell": {"a": 4.529, "b": 14.481, "c": 4.532, "beta": 103.88}, "sites": [["Fe", "4e", 0, 0.1469, 0.25], ["Pt", "4e", 0, 0.5599, 0.25], ["Pt", "4e", 0, 0.7504, 0.25], ["Pt", "4e", 0, 0.9425, 0.25], ["Zn", "4e", 0, 0.3495, 0.25]], "relaxed_in": "r²SCAN", "starting_structure": "a calculated one from the Alexandria database"}, "ground_state": {"method": "r²SCAN", "program": "dft", "energy_above_hull_meV_per_atom": 52, "magnetic_order": "ferromagnetic"}, "notes_on_the_results": {"notes": ["The plasma frequency is 5.31 eV at 7° from [10−1], 5.07 at 7° from [101] and 4.19 along b, with a root mean square of 4.88.", "The resistivity times λ is 10.6 × 10⁻¹⁶ Ω m² at 18° from c, 12.8 at 18° from the normal to the bc plane and 17.4 along b, with a harmonic mean of 13.0.", "The mean plasma frequency is 4.26 eV for the majority spin and 2.38 eV for the minority spin, which add in squares. In these sums the two spins have 0.19 and 0.28 states per eV and atom, with root-mean-square velocities of 7.33 and 3.35 × 10⁵ m/s. With one relaxation time, the current's spin polarisation is 53%, in favour of the majority spin.", "A check of the slopes at some points suggests that the interpolation makes the plasma frequency about 4% too low."]}, "run_times": {"this_property": ["r²SCAN single point with band energies, 36 runs (10 atoms, 675 k-points, spin-polarised): from 34 s (bands at 392 k-points) to 92 s (bands at 320 k-points) on 16 vCPUs, summing to 36 min.", "BoltzTraP2, band interpolation and Boltzmann transport, 4 runs (10 atoms, 13 bands): from 15 s (180 irreducible k-points) to 58 s (3,143 irreducible k-points) on 4 vCPUs (Intel Xeon), summing to 1.9 min.", "BoltzTraP2, band interpolation and Boltzmann transport (10 atoms, 13 bands, 8,668 irreducible k-points): 3.7 min on 32 vCPUs (AMD EPYC).", "Together these used 12 vCPU-hours."]}}